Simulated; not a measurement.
{"formula": "K3CeSn2Se6", "space_group": "C2/m", "property": "relaxed structure and formation energy", "method": {"name": "r²SCAN+rVV10", "program": "dft", "known_error": "On compounds with a large volume per atom in our tests, it missed measured formation enthalpies by 0.06 eV per atom and volumes by 1.7% on average. Its competing phases and elements may have used any of our builds. Put on one zero, their energies agreed within 0.13 meV per atom in nine of ten, but about one magnetic run in fifty ended in another state."}, "notes": ["A learned potential took the relaxation's first steps, and DFT finished it. No distortion of lower symmetry was looked for, except any that an order of spins or orbitals brings, so the crystal may be unstable against one.", "The values with spin–orbit coupling rest on a further run, with no atom moved. All the others leave it out.", "The hull is built from a list of measured and predicted phases of these elements, in the same method. Most of those were relaxed by a learned potential and then loosely by DFT, which in a few left the potential's cell as it was.", "The states at the Fermi level are averaged over about 0.1 eV.", "A label such as K1 counts that element's sites, in the structure's order.", "The formation energy is relative to bcc K, fcc Ce, grey Sn and trigonal Se.", "Our list of phases has no other structure of this formula, so none was compared.", "r²SCAN leaves the 4f electron of trivalent Ce at the Fermi level, which can make an insulator a metal. A partly filled 4f shell has several states in r²SCAN, and a calculation can end in one that is up to 0.1 eV per atom above the lowest."], "values": {"formation_energy_eV_per_atom": -1.226, "energy_above_hull_meV_per_atom": 56, "cohesive_energy_eV_per_atom": 3.75, "band_gap_eV": 0.0, "states_at_fermi_level_per_eV_per_atom": 0.56, "unenhanced_sommerfeld_coefficient_mJ_per_K2_per_mol_of_atoms": 1.31, "density_g_per_cm3": 4.56, "volume_Å3_per_atom": 29.41, "magnetic_order": "none", "formation_energy_with_spin_orbit_eV_per_atom": -1.224, "band_gap_with_spin_orbit_eV": 0.0, "states_at_fermi_level_with_spin_orbit_per_eV_per_atom": 0.56, "dimensions_of_bonding": 3, "is_polar": false, "nearest_neighbours_Å": {"Ce–Se": 2.87, "Sn–Se": 2.92, "K–Se": 3.28}, "neighbours": {"K1": "6 Se (4 at 3.28 and 2 at 3.32 Å) [KSe₆ octahedron, angles 79 to 101°]", "K2": "6 Se (2 at 3.28, 2 at 3.30 and 2 at 3.31 Å) [KSe₆ octahedron, angles 79 to 100°]", "Ce": "6 Se at 2.87 Å [CeSe₆ octahedron, angles 86 to 94°]", "Sn": "6 Se (4 at 2.92 and 2 at 2.93 Å) [SnSe₆ octahedron, angles 84 to 95°]", "Se1": "1 Ce at 2.87 Å, 2 Sn at 2.92 Å and 3 K (2 at 3.31 and 1 at 3.32 Å)", "Se2": "1 Ce at 2.87 Å, 2 Sn at 2.92 and 2.93 Å and 3 K (2 at 3.28 and 1 at 3.30 Å)"}, "lowest_mixture_of_other_formulas": [{"formula": "K2SnSe3", "space_group": "Cmce", "share_of_atoms": 0.5, "formation_energy_eV_per_atom": -1.053, "structure_is_by_analogy": true}, {"formula": "KCeSe2", "space_group": "R-3m", "share_of_atoms": 0.333, "formation_energy_eV_per_atom": -2.028, "structure_is_by_analogy": true}, {"formula": "SnSe", "space_group": "Pnma", "share_of_atoms": 0.167, "formation_energy_eV_per_atom": -0.478, "structure_is_from": "the Materials Project"}], "energy_above_that_mixture_meV_per_atom": 56}, "structure": {"cell": {"a": 7.378, "b": 12.775, "c": 7.881, "beta": 108.14}, "sites": [["K", "2a", 0, 0, 0], ["K", "4g", 0, 0.3299, 0], ["Ce", "2d", 0, 0.5, 0.5], ["Sn", "4h", 0, 0.1662, 0.5], ["Se", "4i", 0.2414, 0, 0.7073], ["Se", "8j", 0.2325, 0.3361, 0.7064]], "relaxed_in": "r²SCAN+rVV10", "before_relaxation": {"source": "a calculated one from the Alexandria database", "space_group": "C2/m", "cell": {"a": 7.475, "b": 12.939, "c": 8.023, "beta": 108.04}, "sites": [["K", "2a", 0, 0, 0], ["K", "4g", 0, 0.3292, 0], ["Ce", "2d", 0, 0.5, 0.5], ["Sn", "4h", 0, 0.1659, 0.5], ["Se", "4i", 0.2432, 0, 0.7055], ["Se", "8j", 0.2308, 0.3372, 0.7044]]}}, "notes_on_the_results": {"notes": ["Through its 6 Se, Ce shares edges with 6 Sn. Through its 6 Se, Sn shares edges with 3 Ce and 3 Sn. That count leaves out K.", "No lower state came from starting with parallel or opposed spins. The first, coarse run had moments, which died in the relaxation."]}, "run_times": {"relaxation_and_ground_state": ["The learned potential PET-MAD, first guess at the structure, which DFT may not use (12 atoms): 10 s on 4 vCPUs (AMD EPYC).", "r²SCAN+rVV10 single point (12 atoms, 3×3×3 k-mesh, spin-polarised): 21 s on 4 vCPUs (Intel Xeon).", "r²SCAN+rVV10 single point, 12 runs: from 4 s (12 atoms, 100 k-points, light settings) to 24 s (24 atoms, 48 k-points, spin-polarised, light settings) on 16 vCPUs, summing to 2.5 min.", "r²SCAN+rVV10 relaxation, 2 runs (12 atoms, 5×5×5 k-mesh, spin-polarised, 4 steps): 13 to 24 s each on 16 vCPUs.", "r²SCAN+rVV10 single point (12 atoms, 100 k-points, spin-polarised, light settings): 14 s on 16 vCPUs (AMD EPYC).", "r²SCAN+rVV10 single point with band energies (12 atoms, 135 k-points, bands at 215 k-points): 11 s on 16 vCPUs (AMD EPYC).", "r²SCAN+rVV10 single point with density of states (12 atoms, 63 k-points, 504-point k-mesh for the density of states): 24 s on 16 vCPUs (Intel Xeon).", "r²SCAN+rVV10+SOC single point with density of states (12 atoms, 63 k-points, 504-point k-mesh for the density of states): 30 s on 16 vCPUs (AMD EPYC).", "Together these used 74 vCPU-minutes."]}}